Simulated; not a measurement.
{"formula": "Sc2O2(SeO3)", "space_group": "P2_1/c", "property": "dielectric response", "method": {"name": "r²SCAN perturbation theory, at 0 K", "program": "dft", "known_error": "In our tests against measurements, in r²SCAN, electronic permittivities under 5, in transition metals' compounds, were typically 10% off (4 crystals), and static ones under 20 were 4% off (85, mostly measured at room temperature)."}, "notes": ["The indices and the reflectance, at normal incidence, hold well below the gap and above the vibrations, and the polarisability is by Clausius and Mossotti's relation. A single permittivity is a mean over directions, and the single index and the reflectance follow from the mean electronic permittivity. The principal indices are listed lowest first, and the birefringence is their spread.", "Tensors have x along a and y in the plane of a and b, and a Born tensor is that of the atom at its site's listed position, with a row for each direction of the field. An element's sites are numbered in the structure's order.", "The listed frequencies are harmonic, at Γ and transverse, with each degenerate set given once. Stability away from Γ wasn't calculated.", "The remaining notes are on the crystal's structure and ground state.", "The gap in r²SCAN is typically 20 to 30% too narrow, by our tests."], "structure": {"cell": {"a": 7.9, "b": 5.277, "c": 11.22, "beta": 113.14}, "sites": [["Sc", "4e", 0.0191, 0.0453, 0.1503], ["Sc", "4e", 0.1984, 0.0199, 0.4989], ["Se", "4e", 0.4047, 0.109, 0.8346], ["O", "4e", 0.0365, 0.7498, 0.5323], ["O", "4e", 0.1118, 0.6386, 0.8209], ["O", "4e", 0.2584, 0.1394, 0.9145], ["O", "4e", 0.2672, 0.2341, 0.6867], ["O", "4e", 0.4531, 0.6473, 0.1008]], "relaxed_in": "r²SCAN", "starting_structure": "a calculated one from the Materials Cloud three-dimensional crystals database, as copied in the data set Massive Atomic Diversity"}, "values": {"static_permittivity": 11.4, "electronic_permittivity": 3.75, "ionic_permittivity": 7.69, "refractive_index": 1.94, "principal_refractive_indices": [1.899, 1.928, 1.982], "birefringence": 0.083, "reflectance_below_the_gap": 0.102, "electronic_polarisability_Å3_per_formula_unit": 12.3, "static_permittivity_tensor": [[11.2, 0, -0.2], [0, 10.9, 0], [-0.2, 0, 12.2]], "electronic_permittivity_tensor": [[3.72, 0, 0.01], [0, 3.61, 0], [0.01, 0, 3.93]], "born_charges_e": [{"site": "Sc1", "mean": 3.86, "tensor": [[3.27, 0.33, -0.29], [-0.01, 4.34, -0.23], [-0.04, 0.01, 3.96]]}, {"site": "Sc2", "mean": 3.97, "tensor": [[4.03, 0.29, 0.25], [-0.26, 3.69, 0.12], [0.04, 0.16, 4.19]]}, {"site": "Se", "mean": 2.93, "tensor": [[3.41, 0.7, 0.21], [0.42, 2.08, 0.1], [0.2, 0.04, 3.3]]}, {"site": "O1", "mean": -2.58, "tensor": [[-2.51, -0.37, 0.44], [-0.1, -2.91, 0.26], [0.48, 0.39, -2.32]]}, {"site": "O2", "mean": -2.45, "tensor": [[-1.48, 0.48, 0.2], [0.5, -2.65, -0.3], [0.1, -0.16, -3.22]]}, {"site": "O3", "mean": -1.95, "tensor": [[-2.83, 0.43, 0.54], [-0.18, -1.5, -0.14], [0.64, -0.43, -1.53]]}, {"site": "O4", "mean": -1.9, "tensor": [[-1.6, 0.49, -0.31], [0.35, -1.32, -0.16], [-0.62, 0.54, -2.79]]}, {"site": "O5", "mean": -1.88, "tensor": [[-2.3, -1.63, -1.03], [-0.77, -1.73, -0.42], [-0.81, -0.84, -1.6]]}], "infrared_active_frequencies_cm-1": [84, 87, 106, 126, 142, 143, 170, 181, 200, 210, 218, 225, 229, 240, 246, 270, 272, 298, 303, 332, 334, 343, 354, 377, 379, 388, 395, 400, 427, 436, 446, 448, 462, 474, 502, 524, 559, 616, 619, 708, 711, 769, 771, 870, 876], "permittivity_that_each_adds": [0.01, 0.17, 0.0, 0.06, 0.04, 0.39, 0.02, 0.15, 0.11, 0.0, 0.21, 0.07, 0.0, 0.02, 0.27, 0.46, 0.49, 0.08, 0.43, 0.0, 0.4, 0.21, 0.06, 0.46, 0.2, 0.42, 0.41, 0.01, 0.04, 0.05, 0.03, 0.44, 0.4, 0.88, 0.0, 0.24, 0.0, 0.01, 0.08, 0.18, 0.0, 0.09, 0.0, 0.05, 0.04], "other_optical_frequencies_cm-1": [85, 92, 116, 118, 136, 141, 154, 165, 181, 185, 194, 212, 224, 235, 243, 245, 253, 265, 277, 277, 308, 329, 330, 359, 370, 375, 387, 390, 402, 413, 417, 426, 434, 443, 449, 462, 495, 510, 523, 612, 631, 641, 674, 713, 752, 806, 869, 884], "highest_polar_longitudinal_frequency_cm-1": 910}, "ground_state": {"method": "r²SCAN", "program": "dft", "energy_above_hull_meV_per_atom": 0, "magnetic_order": "none"}, "notes_on_the_results": {"notes": ["Of the 7.69 that the ions add to the mean permittivity, 0.88 comes from the vibration at 474 cm⁻¹ (kinetic energy 83% O and 16% Sc). The lowest vibration that adds 0.1 or more is at 87 cm⁻¹ (48% Se and 43% O), and adds 0.17. The polar vibrations' mean frequency, weighted by what each adds and taken over inverse squares, is 263 cm⁻¹.", "The lowest optical vibration's kinetic energy is 41% Se, 32% O and 27% Sc, and the highest one's 89% O.", "The structure's symmetry forbids piezoelectricity."]}, "run_times": {"this_property": ["r²SCAN DFPT Γ-point phonons, permittivity and Born charges with their ground state (32 atoms, 24 k-points, further k-points of its own for the field's response): 84 s on 16 vCPUs (AMD EPYC)."]}}